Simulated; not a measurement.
{"formula": "Hf2CuIn", "space_group": "I4/mmm", "property": "electric field gradients and quadrupole couplings", "method": {"name": "r²SCAN", "program": "dft", "known_error": "In our tests on 74 crystals, 83 quadrupole couplings of various elements lay typically 10% from the measured ones, and within 25% four times in five, though small ones can be far off."}, "notes": ["The gradients are for atoms at rest. Vzz is the tensor's principal value of largest size. A coupling is the size of eQVzz/h, for the isotope's tabulated quadrupole moment Q (Stone, IAEA, INDC(NDS)-0833, 2021). A site's number counts its element's sites in the structure's order.", "Spin–orbit coupling is left out, which can move the gradients at and beside Hf and In. In our tests it moved some heavy elements' by next to nothing, and Bi's in Bi₂Se₃ by over half."], "caution": "Some of these results are doubtful; see the notes after them.", "values": {"sites": {"Hf1": {"Vzz_1e21_V_per_m2": -19.3, "asymmetry": 0.31, "isotope": "177Hf", "quadrupole_coupling_size_MHz": 1570, "highest_NQR_line_MHz": 333}, "Hf2": {"Vzz_1e21_V_per_m2": -12.0, "asymmetry": 0.0, "isotope": "177Hf", "quadrupole_coupling_size_MHz": 974, "highest_NQR_line_MHz": 209}, "Cu": {"Vzz_1e21_V_per_m2": 0.28, "asymmetry": 0.0, "Vzz_axis": "along c", "isotope": "63Cu", "quadrupole_coupling_size_MHz": 1.49, "highest_NQR_line_MHz": 0.746}, "In": {"Vzz_1e21_V_per_m2": -0.35, "asymmetry": 0.0, "isotope": "115In", "quadrupole_coupling_size_MHz": 6.54, "highest_NQR_line_MHz": 1.09}}}, "structure": {"cell": {"a": 4.425, "c": 15.435}, "sites": [["Hf", "4c", 0, 0.5, 0], ["Hf", "4e", 0, 0, 0.145], ["Cu", "4d", 0, 0.5, 0.25], ["In", "4e", 0, 0, 0.3571]], "relaxed_in": "r²SCAN", "starting_structure": "a calculated one from the Alexandria database"}, "ground_state": {"method": "r²SCAN", "program": "dft", "energy_above_hull_meV_per_atom": 61, "magnetic_order": "none"}, "notes_on_the_results": {"notes": ["By Löwdin's projections, Cu's d orbitals hold 9.69 electrons, and dxy + dx²−y² − (dxz + dyz)/2 − dz² is +0.01, with z along the axis of Vzz. These counts move charge from anions to cations, so they compare only between sites with like neighbours, and to about 0.03 electron. A positive imbalance makes Vzz more positive, but uneven p orbitals, which aren't counted, often outweigh it.", "At Hf1, Hf2 and In, a coarser mesh of k-points may change the gradient by up to a quarter, or by 0.04 × 10²¹ V/m² where it is small."]}, "run_times": {"this_property": ["r²SCAN single point with electric field gradients (8 atoms, 2,700 k-points): 35 s on 16 vCPUs (Intel Xeon).", "r²SCAN single point with electric field gradients (8 atoms, 1,200 k-points): 45 s on 4 vCPUs (Intel Xeon).", "r²SCAN single point (8 atoms, 576 k-points): 37 s on 4 vCPUs (Intel Xeon).", "Together these used 15 vCPU-minutes."]}}